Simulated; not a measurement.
{"material": "amorphous Fe₇₀B₂₄Co₆", "nominal_atomic_percent": {"B": 24.0, "Co": 6.0, "Fe": 70.0}, "how_its_cells_were_made": "The learned potential PET-OMat-S 1.0 cooled 4 melts of about 100 atoms (starting temperature 2400 to 2600 K) at 67 to 73 K/ps, with its pressure corrected to DFT's, to 45% of their starting temperature, and then to 300 K in a few ps. VASP, in r²SCAN at one k-point, with collinear spin from a ferromagnetic start, then relaxed each glass's atoms and volume at 0 K. So fast a quench leaves more disorder than a real glass has, and the composition may really crystallise or unmix.", "cell": "Number 2 of 4. One cell's values scatter about the glass's.", "atoms_in_the_cell": {"B": 24, "Co": 6, "Fe": 70}, "structure": {"method": "A learned potential's quench, relaxed in r²SCAN by VASP.", "cubic_cell_side_angstrom": 10.071, "positions_angstrom": {"B": [[1.53, 6.01, 3.23], [4.36, 6.72, 5.07], [2.44, 2.42, 8.1], [8.45, 4.65, 3.38], [2.66, 0.93, 1.36], [3.27, 7.59, 1.17], [8.3, 5.74, 9.39], [0.92, 9.77, 8.95], [2.54, 9.96, 6.46], [2.27, 5.31, 7.94], [1.8, 3.86, 5.49], [7.65, 3.03, 1.16], [5.79, 0.51, 3.96], [3.9, 4.27, 0.53], [5.13, 0.35, 8.77], [8.86, 3.32, 6.29], [4.9, 7.19, 8.32], [9.1, 6.75, 5.76], [0.99, 3.92, 1.04], [0.03, 9.27, 0.43], [5.33, 9.96, 2.46], [7.05, 7.31, 1.82], [7.48, 0.78, 4.4], [8.0, 9.25, 6.97]], "Co": [[5.17, 4.92, 5.58], [5.17, 8.15, 1.76], [0.83, 0.25, 1.96], [3.65, 6.44, 6.96], [3.36, 3.92, 6.99], [2.59, 5.58, 4.96]], "Fe": [[6.89, 4.18, 9.39], [0.73, 0.98, 7.42], [10.02, 4.96, 4.86], [0.49, 5.56, 9.45], [8.69, 1.06, 6.16], [6.72, 0.92, 7.62], [6.36, 9.78, 5.73], [6.67, 3.35, 7.1], [5.98, 2.22, 5.11], [2.78, 6.73, 9.4], [4.91, 8.53, 4.26], [6.98, 1.43, 2.39], [6.95, 9.34, 0.69], [1.07, 1.82, 9.85], [2.28, 3.96, 9.4], [3.81, 0.47, 4.84], [0.49, 7.82, 9.12], [4.42, 8.62, 9.66], [6.81, 7.42, 5.74], [8.86, 9.92, 8.77], [3.69, 3.17, 4.67], [6.79, 1.66, 9.79], [2.7, 8.13, 5.36], [9.21, 8.76, 2.4], [0.76, 3.62, 7.39], [4.47, 1.54, 6.93], [0.57, 7.43, 4.32], [2.31, 1.89, 6.08], [2.83, 2.88, 1.51], [1.12, 7.56, 1.62], [0.18, 8.79, 6.7], [0.33, 2.46, 5.04], [4.4, 2.58, 9.15], [8.81, 7.35, 0.57], [4.5, 9.0, 6.97], [8.79, 2.37, 8.24], [6.5, 8.72, 8.29], [2.37, 8.42, 7.85], [6.56, 6.94, 9.77], [4.56, 5.06, 8.8], [4.14, 4.58, 2.87], [6.46, 5.91, 7.57], [3.0, 0.51, 8.55], [1.58, 3.97, 3.27], [8.68, 8.88, 4.97], [7.04, 8.94, 3.26], [0.95, 6.45, 6.87], [8.81, 4.98, 7.49], [5.9, 6.41, 3.54], [9.5, 3.06, 2.38], [8.2, 2.85, 4.42], [8.32, 6.73, 3.64], [5.08, 5.87, 1.19], [9.96, 5.48, 2.08], [3.36, 6.97, 3.14], [9.29, 0.82, 3.52], [2.24, 9.27, 0.32], [4.64, 0.69, 0.74], [8.92, 1.12, 0.84], [2.41, 5.49, 1.35], [7.54, 5.0, 5.34], [1.08, 10.01, 4.84], [8.58, 7.34, 7.87], [9.24, 3.72, 10.06], [5.53, 3.25, 1.15], [3.09, 9.37, 2.67], [7.58, 5.25, 1.46], [6.4, 3.94, 3.25], [4.51, 1.83, 2.86], [2.01, 1.61, 3.39]]}}, "density": {"method": "The volume that VASP's r²SCAN gave after the learned potential's quench.", "known_error": "Against 31 measured amorphous metals it was 3% high on average, and its root-mean-square error in a change was 9%.", "g_per_cm3": 7.35}}